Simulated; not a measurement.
{"formula": "Mn5Rh", "space_group": "Cmmm", "property": "relaxed structure and formation energy", "method": {"name": "r²SCAN", "program": "dft", "known_error": "On magnetic metals in our tests, it missed measured formation enthalpies by 0.08 eV per atom and volumes by 2% on average. Its competing phases and elements may have used any of our builds. Put on one zero, their energies agreed within 0.13 meV per atom in nine of ten, but about one magnetic run in fifty ended in another state."}, "notes": ["A learned potential took the relaxation's first steps, and DFT finished it. No distortion of lower symmetry was looked for, except any that an order of spins or orbitals brings, so the crystal may be unstable against one.", "The hull is built from a list of measured and predicted phases of these elements, in the same method. Most of those were relaxed by a learned potential and then loosely by DFT, which in a few left the potential's cell as it was.", "In our tests the cohesive energies of 22 transition metals missed by 0.4 eV per atom on average, and a compound carries its elements' errors in proportion.", "The states at the Fermi level are averaged over about 0.1 eV.", "A label such as Mn1 counts that element's sites, in the structure's order.", "The formation energy is relative to antiferromagnetic δ-Mn (lower in r²SCAN than its usual form) and fcc Rh.", "Our list of phases has no other structure of this formula, so none was compared.", "A non-collinear magnetic order, of which none was calculated, may be lower.", "r²SCAN can give a metal moments that are too large, or that the real one lacks, and can choose the wrong order.", "r²SCAN's large moments on Mn made several metals' volumes over 5% too large in our tests."], "caution": "Some of these results are doubtful; see the notes after them.", "structure": {"cell": {"a": 3.829, "b": 11.484, "c": 3.861}, "sites": [["Mn", "2a", 0, 0, 0], ["Mn", "4i", 0, 0.3381, 0], ["Mn", "4j", 0, 0.165, 0.5], ["Rh", "2c", 0.5, 0, 0.5]], "relaxed_in": "r²SCAN", "before_relaxation": {"source": "a calculated one from the Alexandria database", "space_group": "Cmmm", "cell": {"a": 3.696, "b": 11.148, "c": 3.606}, "sites": [["Mn", "2a", 0, 0, 0], ["Mn", "4i", 0, 0.3303, 0], ["Mn", "4j", 0, 0.1654, 0.5], ["Rh", "2c", 0.5, 0, 0.5]]}}, "values": {"formation_energy_eV_per_atom": -0.199, "energy_above_hull_meV_per_atom": 22, "cohesive_energy_eV_per_atom": 3.8, "band_gap_eV": 0.0, "states_at_fermi_level_per_eV_per_atom": 0.52, "unenhanced_sommerfeld_coefficient_mJ_per_K2_per_mol_of_atoms": 1.23, "density_g_per_cm3": 7.39, "volume_Å3_per_atom": 14.15, "magnetic_order": "ferrimagnetic", "kind_of_order_is_decided_in_this_method": false, "net_moment_μB_per_formula_unit": 3.27, "dimensions_of_bonding": 3, "is_polar": false, "nearest_neighbours_Å": {"Mn–Mn": 2.67, "Mn–Rh": 2.68}, "neighbours": {"Mn1": "8 Mn (4 at 2.67 and 4 at 2.71 Å) and 4 Rh at 2.72 Å [cuboctahedron]", "Mn2": "10 Mn at 2.67 to 2.79 Å and 2 Rh at 2.68 Å [cuboctahedron]", "Mn3": "2 Rh at 2.69 Å and 10 Mn at 2.71 to 2.77 Å [cuboctahedron]", "Rh": "12 Mn (4 at 2.68, 4 at 2.69 and 4 at 2.72 Å) [cuboctahedron]"}, "shortest_distances_of_other_pairs_Å": {"Rh–Rh": 3.83}, "lowest_mixture_of_other_formulas": [{"formula": "Mn3Rh", "space_group": "Pm-3m", "share_of_atoms": 0.667, "formation_energy_eV_per_atom": -0.331, "structure_is_from": "the Materials Project"}, {"formula": "Mn", "share_of_atoms": 0.333}], "energy_above_that_mixture_meV_per_atom": 22}, "notes_on_the_results": {"notes": ["The magnetic order is undecided, since the lowest states are too close to rank with confidence."]}, "run_times": {"relaxation_and_ground_state": ["The learned potential PET-OMat, first guess at the structure, which DFT may not use (6 atoms): 13 s on 4 vCPUs (AMD EPYC).", "r²SCAN single point, 26 runs (6 atoms, spin-polarised): from 8 s (128 k-points) to 27 s (972 k-points) on 4 vCPUs (AMD EPYC), summing to 7.2 min.", "r²SCAN single point, 24 runs (12 atoms, spin-polarised): from 6 s (280 k-points, light settings) to 23 s (378 k-points, light settings) on 16 vCPUs (AMD EPYC), summing to 4.7 min.", "r²SCAN relaxation, 14 runs (spin-polarised): from 9 s (6 atoms, 972 k-points, 5 steps) to 26 s (12 atoms, 210 k-points, 7 steps) on 16 vCPUs (AMD EPYC), summing to 3.9 min.", "r²SCAN single point with band energies (6 atoms, 972 k-points, bands at 375 k-points, spin-polarised): 17 s on 16 vCPUs (AMD EPYC).", "Together these used 2.9 vCPU-hours."]}}